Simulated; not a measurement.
{"formula": "SrSc4S6", "space_group": "Cmcm", "property": "optical response and colour of a metal", "method": {"name": "r²SCAN", "program": "dft", "known_error": "In our tests on 21 metals, its reflectance near 633 nm missed the measured one by 4 percentage points in the median, but by 19 to 28 in copper, TiN and AuAl₂, and in an earlier test by 38 in VN."}, "notes": ["The spectrum is that of independent particles, without local fields or spin–orbit coupling. The free electrons' damping isn't calculated, but taken as 0.1 eV. The transitions between bands are smeared by 0.1 eV, and their lifetimes, which would smooth peaks and dips, are left out.", "A reflectance is a flat surface's at normal incidence, and the colour is that of its mirror reflection in daylight. They and ε are means over polarisations. The film is free-standing and has that mean ε, and the sunlight is AM1.5G. The sphere is far smaller than the wavelength, and a value for a range is a mean over photon energy. The dip is the lowest clear local minimum from 390 to 750 nm, and its place is only rough.", "The lowest plasmon is taken as the first energy at which ε₁ rises through zero with an ε₂ under 2, or under 5 if that zero is sharp. The strongest peak of energy loss can lie far higher."], "values": {"unscreened_plasma_energy_of_free_electrons_eV": 2.63, "least_unscreened_plasma_energy_over_polarisations_eV": 0.83, "polarisation_of_plasmon_and_onset": "along a", "lowest_plasmon_eV": 1.52, "interband_onset_eV": null, "width_of_clear_window_above_plasmon_eV": 0.0, "reflectance_percent": {"450 nm": 23, "550 nm": 14, "633 nm": 10, "650 nm": 10}, "permittivity_at_633_nm": {"ε1": 3.2, "ε2": 1.4}, "dip_in_reflectance": {"wavelength_nm": 680, "reflectance_percent": 9}, "interband_ε2": {"0.5 eV": 8.4, "0.75 eV": 7.7, "1 eV": 10, "1.25 eV": 5.8, "1.5 eV": 2.4, "2 eV": 1.3, "3 eV": 3.7, "5 eV": 6.5}, "colour_CIELAB": {"L*": 44, "a*": 1, "b*": -18, "C*": 18}, "sunlight_absorbed_by_an_opaque_piece_percent": 67, "daylight_through_a_10_nm_film_percent": 85, "width_of_hyperbolic_range_eV": 0.62, "absorption_of_a_small_sphere_in_water_um2_per_um3": {"400 to 700 nm": 5.3, "700 to 1350 nm": 20}, "mean_interband_ε2_from_800_to_2500_nm": 7.2}, "structure": {"cell": {"a": 3.758, "b": 12.26, "c": 19.324}, "sites": [["Sr", "4c", 0, 0.1578, 0.25], ["Sc", "8f", 0, 0.0948, 0.6272], ["Sc", "8f", 0, 0.3631, 0.5398], ["S", "4a", 0, 0, 0], ["S", "4c", 0, 0.8378, 0.25], ["S", "8f", 0, 0.2707, 0.0833], ["S", "8f", 0, 0.4595, 0.6559]], "relaxed_in": "r²SCAN", "starting_structure": "a calculated one from the Alexandria database"}, "ground_state": {"method": "r²SCAN", "program": "dft", "energy_above_hull_meV_per_atom": 36, "magnetic_order": "none"}, "notes_on_the_results": {"notes": ["The free electrons' plasma energy is 2.63 eV (3.4 along a, 2.9 along b and 0.8 along c). The plasmon is given for light polarised along a, where the crystal conducts best. With the transitions between bands, the lowest plasmon lies at 1.52 eV, where that polarisation's ε₁ rises through zero and ε₂, with the free electrons' part, is 1.4. By axis, the lowest plasmons are: 1.52 eV along a, 1.53 eV along b and none under 8 eV (a zero at 0.22 eV is too damped) along c.", "Up to 8 eV, the mean ε₂ of the transitions between bands has local peaks of 10 at 1.0 eV and 6.9 at 6.0 eV. For light polarised along a, the ε₂ of the transitions between bands is already over 1 at 0.3 eV, the lowest energy that is looked at, so no onset is given. But it falls under 1 higher up. Counting only energies below 5 eV, it stays there longest from 2.33 eV, and that stretch ends at 2.67 eV. It is over 1 at the plasmon, so no clear window, in which it would stay under 1, opens there.", "Between 0.5 and 5 eV, a small sphere of it in water absorbs with its most prominent peak at 1.30 eV, where its cross-section for each volume is 48 μm² per μm³ and ε is −3.4 + 1.8i for the polarisation that absorbs most. The sphere's plasmon needs ε₁ near −3.5 and a small ε₂.", "From 0.31 eV to 0.93 eV the crystal is hyperbolic: ε₁ is negative for one polarisation and positive for another, and in both larger in size than ε₂. The loss matters least at 0.56 eV, where ε is −42 + 9.2i along a, −22 + 23i along b and 16 + 4.4i along c. Its lower end is set by the positive ε₁, and just beyond it ε is 6.0 + 6.8i along c. Its upper end is set by the positive ε₁, and just beyond it ε is 18 + 18i along c."]}, "run_times": {"this_property": ["r²SCAN single point with independent-particle optics (22 atoms, 160 k-points, 269 bands, k·p interpolation between the k-points): 2.3 min on 16 vCPUs (AMD EPYC)."]}}